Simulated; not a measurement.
{"material": "amorphous SiO₂/largely crystalline HfO₂ with an oxide layer of 75% Pb and 25% V", "family": "dipole layers between amorphous silica and largely crystalline hafnia", "design": {"dopant": "Pb", "codopant": "V", "share": 25}, "added_cations_1e14_per_cm2": {"Pb": 5.44, "V": 1.81}, "method": "Learned potentials made this structure. NEP89 quenched the two films, and PET-MAD relaxed them, and then, with every mass set to 25 u, melted the middle of the stack at 5000 K, held it at 3200 K for 4.5 ps, cooled it to 1400 K in 9 ps and then to 100 K, and relaxed it. r²SCAN at 500 eV (PAW, Γ point, dipole correction) then relaxed it for up to 12 steps, towards 0.12 eV/Å. Atoms tagged 0 stayed where the potentials put them, and those tagged 2 moved as one body. The undoped stacks' and crystalline oxides' values were calculated beforehand in the DFT code, with the same PAW files. A threshold shift is the vacuum step of a blank, which is the same stack with a layer of HfO₂, less this stack's.", "check_against_measurements": "This method missed its check: for six elements, differences between mean shifts were 0.32 V off, where 0.25 was allowed and predicting no change gives 0.44. That supports a large change's direction, and not its size. The other quantities are unchecked. No measured shift was compared for Pb. No measured shift was compared for V.", "limits": "There is no silicon channel, gate metal or fixed charge, and the layer was put at the interface by hand. The potentials have no explicit long-range electrostatics. PET-MAD's energies favour large dipoles more than r²SCAN's do, so it probably exaggerates differences between layers. The slab's free faces can set its gap. The melt's height is fixed by an assumed volume for each oxide, which the added thickness mostly repeats.", "note": "This is one small glass. Its step scatters from glass to glass by 0.6 to 1.2 V, depending on the layer, so only the mean of many is a prediction. A state's shares are as the DFT code divides it among the atoms, and another division would give other shares.", "zero_of_the_shifts": "The blank only adds HfO₂ to HfO₂, which should shift nothing, yet its vacuum step lies 0.26 ± 0.05 V from that of the stack with no layer, for an unknown cause. So the zero of these shifts is unsure by about that much, and those from the blank were mostly more negative than the measured ones.", "threshold_shift_of_all_cells_V": {"mean": -0.784, "standard_error": 0.07, "cells": 127, "mean_from_the_stack_with_no_layer": -0.523}, "r2SCAN": {"vacuum_step_hafnia_less_silica_eV": -1.2, "slab_gap_eV": 2.675, "highest_filled_state_shares": {"O": 0.75, "Si": 0.02, "Hf": 0.01, "Pb": 0.22, "V": 0.0}, "lowest_empty_state_shares": {"O": 0.28, "Si": 0.0, "Hf": 0.04, "Pb": 0.04, "V": 0.64}, "threshold_shift_V": -0.096, "largest_force_left_eV_per_angstrom": 0.096, "dopants": {"Pb": {"effective_coordination_number": 2.85, "oxygen_bond_angstrom": 2.286, "share_of_its_oxygens_on_Si": 0.53, "share_of_its_oxygens_on_Hf": 0.41}, "V": {"effective_coordination_number": 3.82, "oxygen_bond_angstrom": 1.716, "share_of_its_oxygens_on_Si": 0.0, "share_of_its_oxygens_on_Hf": 0.62}}, "Si_O_Si_bridges": 43, "oxygens_on_one_Si": 10, "O_O_bonds": 0}, "structure_from_the_learned_potentials": {"cell_angstrom": [10.5, 10.5, 30.0], "elements": "O O Si O O O O Si O O O Si O O O Si O Si Si O O O O O O O Si O Si Si O O O Si O O Si O Si O Si O O O O Si O O Si O Si O O O O Si O O Si O O Si Si O O Si Si O Si Si O O O O Hf O O O O O O O O O Hf Hf O Hf Hf O O Hf O Hf O O O Hf O Hf Hf O O O O O O Hf Hf O O O Hf Hf O O Hf O Hf O O Hf O O O Hf O O O O Hf Hf O Hf O O O Hf O O O O Hf Hf Pb V O O V Pb O O O Pb Pb O O O Pb O O O Pb", "tags": "1000100110000110010010110010011010101111100110011111001110000100111100112212111222122212111221121121212122212211121212112222122111122211211121211111111111111111111", "positions_angstrom": [[6.335, 9.072, 10.058], [10.329, 9.98, 5.588], [3.38, 1.358, 6.291], [6.757, 5.049, 8.484], [0.582, 9.34, 10.255], [6.169, 8.656, 5.787], [4.841, 9.188, 7.97], [5.35, 7.824, 13.595], [4.372, 7.601, 19.845], [3.032, 5.545, 5.362], [8.821, 7.913, 5.664], [7.364, 7.682, 6.331], [7.902, 3.769, 6.516], [7.837, 6.992, 10.38], [4.782, 0.668, 9.869], [0.332, 0.782, 6.406], [10.494, 8.426, 7.696], [4.841, 1.957, 8.89], [10.331, 9.633, 8.785], [9.469, 2.91, 8.512], [9.172, 4.787, 10.445], [4.723, 3.605, 9.112], [6.692, 4.417, 10.874], [6.54, 2.263, 8.896], [10.488, 4.592, 6.808], [1.016, 7.548, 5.397], [10.149, 3.738, 9.766], [3.54, 8.05, 6.025], [9.413, 3.357, 6.951], [2.459, 0.585, 16.616], [3.833, 10.421, 16.057], [0.295, 0.471, 8.009], [0.253, 2.716, 10.848], [10.304, 8.426, 6.066], [4.71, 6.956, 12.416], [1.853, 0.997, 5.97], [10.478, 9.583, 11.775], [7.734, 1.591, 18.53], [1.669, 0.545, 13.797], [8.895, 2.727, 12.787], [10.156, 1.987, 12.155], [9.912, 2.078, 6.084], [6.963, 6.157, 6.027], [5.841, 0.906, 14.688], [0.913, 4.634, 9.283], [3.625, 4.202, 6.129], [1.872, 6.428, 7.528], [1.256, 9.798, 12.818], [7.627, 8.312, 9.457], [3.647, 8.836, 10.274], [6.29, 3.836, 9.433], [9.691, 0.504, 11.699], [3.558, 1.579, 7.898], [3.666, 2.724, 5.439], [3.248, 0.949, 13.753], [4.859, 9.548, 9.561], [4.541, 9.252, 13.732], [4.324, 0.111, 5.824], [2.386, 6.914, 6.044], [5.187, 4.408, 6.496], [7.48, 7.823, 7.93], [8.438, 8.556, 13.779], [4.714, 9.126, 6.368], [2.556, 3.998, 7.352], [8.052, 5.683, 12.7], [7.899, 5.539, 11.127], [4.461, 0.131, 14.572], [0.857, 1.85, 13.256], [6.7, 4.818, 6.873], [1.29, 4.928, 7.764], [6.891, 8.276, 13.287], [8.789, 9.47, 9.347], [6.414, 5.766, 24.573], [1.164, 8.52, 22.813], [3.068, 3.537, 18.42], [1.156, 5.792, 22.621], [9.478, 8.492, 12.434], [6.257, 7.449, 17.609], [1.195, 5.995, 15.736], [4.668, 8.522, 22.801], [4.667, 0.547, 22.616], [6.415, 0.516, 24.569], [10.022, 4.657, 21.008], [2.912, 5.767, 24.567], [9.917, 9.64, 23.11], [8.163, 1.803, 24.206], [4.826, 4.875, 18.736], [8.163, 7.052, 24.203], [0.831, 1.124, 20.414], [1.711, 2.631, 19.562], [0.316, 7.762, 17.504], [4.664, 1.804, 24.2], [4.663, 3.27, 22.81], [4.846, 0.727, 20.53], [8.159, 9.226, 18.918], [9.914, 8.204, 24.638], [6.718, 6.918, 20.447], [8.282, 0.652, 20.323], [6.412, 8.207, 24.625], [4.831, 5.795, 20.522], [4.664, 7.057, 24.194], [6.488, 5.056, 16.209], [6.412, 2.957, 24.634], [4.389, 2.378, 19.474], [1.16, 3.268, 22.81], [9.911, 5.763, 24.573], [8.17, 8.517, 22.812], [8.22, 5.512, 20.463], [9.909, 4.386, 23.103], [9.911, 2.955, 24.63], [9.608, 6.871, 19.866], [3.109, 7.448, 17.397], [10.117, 8.755, 19.252], [2.911, 4.388, 23.103], [7.803, 2.82, 15.365], [2.918, 8.206, 24.624], [3.04, 8.93, 19.114], [9.918, 0.514, 24.582], [4.85, 6.259, 16.757], [4.858, 9.969, 18.928], [2.912, 2.956, 24.63], [2.917, 9.639, 23.099], [8.17, 0.541, 22.625], [4.665, 5.792, 22.617], [1.496, 7.868, 19.947], [1.162, 1.803, 24.202], [2.919, 0.515, 24.567], [10.254, 0.308, 18.882], [5.623, 2.714, 17.179], [6.453, 9.838, 20.962], [6.433, 3.12, 19.083], [6.414, 4.388, 23.104], [8.161, 3.263, 22.81], [1.161, 7.054, 24.202], [9.667, 1.933, 20.898], [6.58, 1.827, 20.679], [8.162, 5.791, 22.621], [1.03, 5.879, 20.453], [6.366, 4.446, 20.968], [2.9, 10.242, 20.76], [1.16, 0.545, 22.621], [9.911, 9.713, 21.033], [6.421, 9.639, 23.099], [6.302, 8.509, 19.326], [8.338, 6.573, 16.842], [6.209, 3.384, 15.737], [2.609, 2.208, 16.848], [2.908, 5.008, 20.842], [1.539, 6.582, 17.197], [2.864, 7.258, 11.397], [8.476, 10.125, 14.247], [5.054, 3.513, 14.508], [1.493, 5.295, 18.499], [8.754, 0.931, 16.629], [9.143, 4.538, 14.112], [8.844, 7.51, 14.917], [7.87, 4.495, 18.827], [2.112, 10.268, 17.95], [7.157, 0.859, 12.884], [3.422, 4.771, 16.661], [1.339, 0.359, 15.395], [5.077, 7.06, 15.009], [2.853, 3.726, 14.816]]}, "structure_after_r2SCAN": {"cell_angstrom": [10.5, 10.5, 30.0], "elements": "O O Si O O O O Si O O O Si O O O Si O Si Si O O O O O O O Si O Si Si O O O Si O O Si O Si O Si O O O O Si O O Si O Si O O O O Si O O Si O O Si Si O O Si Si O Si Si O O O O Hf O O O O O O O O O Hf Hf O Hf Hf O O Hf O Hf O O O Hf O Hf Hf O O O O O O Hf Hf O O O Hf Hf O O Hf O Hf O O Hf O O O Hf O O O O Hf Hf O Hf O O O Hf O O O O Hf Hf Pb V O O V Pb O O O Pb Pb O O O Pb O O O Pb", "tags": "1000100110000110010010110010011010101111100110011111001110000100111100112212111222122212111221121121212122212211121212112222122111122211211121211111111111111111111", "positions_angstrom": [[6.349, 9.085, 10.045], [10.329, 9.98, 5.588], [3.38, 1.358, 6.291], [6.757, 5.049, 8.484], [0.686, 9.301, 10.167], [6.169, 8.656, 5.787], [4.841, 9.188, 7.97], [5.559, 7.878, 13.387], [4.731, 7.681, 19.629], [3.032, 5.545, 5.362], [8.821, 7.913, 5.664], [7.364, 7.682, 6.331], [7.902, 3.769, 6.516], [7.837, 6.972, 10.376], [4.782, 0.676, 9.872], [0.332, 0.782, 6.406], [10.494, 8.426, 7.696], [4.838, 1.96, 8.89], [10.331, 9.633, 8.785], [9.469, 2.91, 8.512], [9.162, 4.757, 10.468], [4.723, 3.605, 9.112], [6.685, 4.396, 10.869], [6.537, 2.257, 8.873], [10.488, 4.592, 6.808], [1.016, 7.548, 5.397], [10.156, 3.751, 9.754], [3.54, 8.05, 6.025], [9.413, 3.357, 6.951], [2.767, 0.666, 16.428], [4.105, 10.489, 15.806], [0.295, 0.471, 8.009], [0.367, 2.753, 10.792], [10.304, 8.426, 6.066], [4.958, 6.987, 12.205], [1.853, 0.997, 5.97], [10.648, 9.573, 11.691], [8.073, 1.678, 18.286], [1.84, 0.58, 13.667], [8.977, 2.67, 12.655], [10.278, 1.971, 12.066], [9.912, 2.078, 6.084], [6.963, 6.157, 6.027], [6.023, 1.0, 14.34], [0.892, 4.689, 9.278], [3.625, 4.202, 6.129], [1.872, 6.428, 7.528], [1.422, 9.809, 12.725], [7.636, 8.297, 9.462], [3.657, 8.847, 10.269], [6.293, 3.828, 9.424], [9.874, 0.492, 11.57], [3.558, 1.579, 7.898], [3.666, 2.724, 5.439], [3.406, 0.992, 13.524], [4.871, 9.556, 9.556], [4.725, 9.3, 13.47], [4.324, 0.111, 5.824], [2.386, 6.914, 6.044], [5.187, 4.408, 6.496], [7.48, 7.823, 7.93], [8.628, 8.607, 13.664], [4.714, 9.126, 6.368], [2.556, 3.998, 7.352], [8.047, 5.652, 12.709], [7.886, 5.523, 11.137], [4.661, 0.194, 14.292], [0.965, 1.859, 13.178], [6.7, 4.818, 6.873], [1.29, 4.928, 7.764], [7.098, 8.337, 13.128], [8.809, 9.451, 9.375], [6.782, 5.858, 24.337], [1.532, 8.612, 22.576], [3.414, 3.621, 18.221], [1.523, 5.884, 22.385], [9.658, 8.476, 12.33], [6.591, 7.53, 17.378], [1.568, 6.078, 15.472], [5.036, 8.614, 22.564], [5.034, 0.638, 22.38], [6.782, 0.608, 24.332], [10.385, 4.753, 20.774], [3.279, 5.859, 24.331], [10.284, 9.732, 22.874], [8.53, 1.895, 23.969], [5.186, 4.96, 18.51], [8.53, 7.144, 23.966], [1.189, 1.189, 20.176], [2.058, 2.699, 19.328], [0.683, 7.814, 17.267], [5.032, 1.896, 23.963], [5.03, 3.362, 22.574], [5.203, 0.807, 20.299], [8.505, 9.315, 18.668], [10.281, 8.296, 24.401], [7.079, 6.993, 20.194], [8.64, 0.734, 20.082], [6.779, 8.299, 24.388], [5.198, 5.879, 20.291], [5.031, 7.148, 23.958], [6.772, 5.156, 15.984], [6.779, 3.049, 24.398], [4.736, 2.472, 19.278], [1.527, 3.359, 22.573], [10.279, 5.854, 24.337], [8.538, 8.608, 22.576], [8.583, 5.589, 20.232], [10.277, 4.478, 22.866], [10.278, 3.047, 24.394], [9.946, 6.954, 19.611], [3.442, 7.549, 17.197], [10.461, 8.833, 18.998], [3.278, 4.48, 22.866], [8.074, 2.936, 15.195], [3.285, 8.298, 24.388], [3.397, 8.998, 18.908], [10.285, 0.606, 24.346], [5.159, 6.349, 16.562], [5.208, 10.048, 18.701], [3.279, 3.048, 24.394], [3.284, 9.731, 22.863], [8.537, 0.633, 22.388], [5.033, 5.884, 22.381], [1.84, 7.949, 19.731], [1.53, 1.895, 23.966], [3.286, 0.607, 24.33], [10.601, 0.387, 18.644], [5.904, 2.806, 16.962], [6.815, 9.919, 20.729], [6.778, 3.206, 18.861], [6.782, 4.48, 22.868], [8.528, 3.355, 22.574], [1.528, 7.146, 23.965], [10.028, 1.999, 20.664], [6.937, 1.91, 20.443], [8.529, 5.883, 22.385], [1.386, 5.969, 20.22], [6.726, 4.525, 20.732], [3.264, 10.317, 20.546], [1.527, 0.637, 22.385], [10.267, 9.783, 20.787], [6.788, 9.731, 22.863], [6.659, 8.597, 19.093], [8.649, 6.571, 16.689], [6.469, 3.488, 15.521], [2.939, 2.287, 16.643], [3.266, 5.087, 20.595], [1.9, 6.638, 16.955], [2.998, 7.254, 11.429], [8.665, 10.185, 14.077], [5.292, 3.61, 14.317], [1.818, 5.366, 18.272], [9.078, 0.999, 16.399], [9.367, 4.508, 13.932], [9.052, 7.585, 14.804], [8.222, 4.57, 18.597], [2.462, 10.358, 17.776], [7.323, 0.785, 12.572], [3.713, 4.879, 16.471], [1.584, 0.419, 15.277], [5.264, 7.14, 14.804], [3.095, 3.802, 14.647]]}, "run_times": ["melt and quench of 2 cells with the learned potential PET-MAD, 64 runs (163 atoms): 3,244 to 5,828 s each on 4 vCPUs (AMD EPYC, Intel Xeon).", "r²SCAN relaxation, 127 runs (163 atoms): 108 to 819 s each on 16 vCPUs (AMD EPYC, Intel Xeon).", "HSE06 single point, 4 runs (163 atoms): 756 to 891 s each on 16 vCPUs (AMD EPYC)."]}